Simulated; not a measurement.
{"formula": "Ti2O3", "space_group": "Pnma", "property": "surface energy and band edges", "of": {"face": "(0 0 1)", "termination": "TiO, with O at 0.50 Å beneath it as cut"}, "method": {"name": "r²SCAN+U (U = 1.4 eV on Ti) on a slab", "program": "dft", "known_error": "Magnets with a gap are untested, and on ten faces of other crystals ionisation energies were on average 0.8 eV too low in r²SCAN and 0.4 eV off in HSE06, and up to 1.7 and 1.1 too low. No slab in those tests had a U."}, "notes": ["Those differ slightly, which adds to the error of any difference between the runs, and can by itself fail a check.", "The slab was started in the crystal's magnetic order, and no other was tried at the face.", "The band edges are the crystal's own, and leave out the face's states in the gap.", "The moments are sizes, for each element's outermost atoms, however deep those lie. Each is within a sphere whose radius is about 0.4 of its atom's shortest bond, so a change in that bond at the face changes the value by that alone.", "The cut breaks 26.5 Ti–O (2.11 to 2.14 Å) bonds per nm², for the two new faces together.", "With a U, the d or f electrons at a face may have several states, and no other was sought.", "The slab is bare and stoichiometric. A learned potential (PET-OMat) chose its cut and starting positions, from which r²SCAN+U relaxed it, with its middle held. A reconstruction may have been missed.", "The remaining notes are on the crystal's structure and ground state.", "A real form can lie above another if it is made at high pressure or temperature. DFT can also misrank two forms, as r²SCAN puts rutile above anatase, and hcp Co above bcc.", "r²SCAN+U can choose the wrong magnetic order, or give one to a crystal that really has none.", "A U can give moments to a compound with one d electron that really has none, as it does the metal SrVO₃, and VO₂, whose ions really pair."], "caution": "The crystal's structure or ground state is in some doubt; see the notes after the results.", "values": {"surface_energy_J_per_m2": 2.02, "ionisation_energy_eV": 3.77, "electron_affinity_eV": 2.89, "gap_at_face_eV": 0.54, "empty_surface_states_below_conduction_bottom_eV": 0.34, "tensile_surface_stress_averaged_over_directions_N_per_m": -0.2, "outer_atoms_move_out_from_slab_middle_A": {"Ti": -0.14, "O": 0.04}, "moment_within_spheres_of_topmost_atoms_μB": {"Ti": 0.51}, "their_moment_within_spheres_in_the_crystal_μB": {"Ti": 0.52}}, "structure": {"cell": {"a": 7.846, "b": 2.881, "c": 8.173}, "sites": [["Ti", "4c", 0.0249, 0.25, 0.1842], ["Ti", "4c", 0.1926, 0.25, 0.5172], ["O", "4c", 0.1213, 0.25, 0.9472], ["O", "4c", 0.29, 0.25, 0.1893], ["O", "4c", 0.4436, 0.25, 0.8749]], "relaxed_in": "r²SCAN+U (U = 1.4 eV on Ti)", "starting_structure": "a calculated one from the Materials Project", "slab": {"atoms": 120, "thickness_A": 24.5, "surface_cell": {"a": 5.76, "b": 7.85, "gamma": 89.9}}}, "ground_state": {"method": "r²SCAN+U", "program": "dft", "energy_above_hull_meV_per_atom": 63, "magnetic_order": "antiferromagnetic"}, "notes_on_the_results": {"notes": ["A calculation of the band edges in HSE06 failed.", "The remaining notes are on the crystal's structure and ground state.", "The crystal lies 63 meV per atom above another structure of this formula, one from OQMD in space group Immm.", "Another structure of this formula, one from the Materials Project in space group C2/c, lies 52 meV per atom below the crystal.", "In its magnetic order, a distortion shifts atoms by up to 0.01 Å, which is averaged out in the structure that is given."]}, "run_times": {"this_property": ["The learned potential PET-OMat, first guess at the structure, which DFT may not use (40 atoms): 8 s on 4 vCPUs (AMD EPYC).", "The learned potential PET-OMat, screening and relaxations of candidate slabs, 4 runs: from 70 s (at most 96 atoms, 1 face) to 11 min (at most 200 atoms, 9 faces) on 16 vCPUs (AMD EPYC), summing to 16 min.", "r²SCAN+U relaxation in a fixed cell, with its SCF unconverged (80 atoms, 8 k-points, spin-polarised, cell with vacuum): 12 min on 16 vCPUs (AMD EPYC).", "r²SCAN+U relaxation in a fixed cell (80 atoms, 8 k-points, spin-polarised, cell with vacuum, 12 steps): 92 min on 32 vCPUs (AMD EPYC).", "r²SCAN+U single point, 15 runs (spin-polarised): from 28 s (40 atoms, 90 k-points) to 5.2 min (120 atoms, 20 k-points, cell with vacuum) on 16 vCPUs, summing to 28 min.", "r²SCAN+U relaxation in a fixed cell, 7 runs (spin-polarised, cell with vacuum): from 1.9 min (80 atoms, 8 k-points, 9 steps) to 6.8 min (120 atoms, 12 k-points, 8 steps) on 16 vCPUs, summing to 30 min.", "r²SCAN+U single point with band energies, 6 runs (spin-polarised): from 16 s (40 atoms, 24 k-points, bands at 1 k-point) to 11 min (120 atoms, 20 k-points, bands at 22 k-points, cell with vacuum) on 16 vCPUs, summing to 30 min.", "HSE06 single point with band energies (40 atoms, 24 k-points, bands at 1 k-point, spin-polarised): 2.0 min on 16 vCPUs (AMD EPYC).", "HSE06 single point (80 atoms, 6 k-points, spin-polarised, cell with vacuum): 4.2 h on 32 vCPUs (AMD EPYC).", "HSE06 single point, with its SCF unconverged, 2 runs (80 atoms, 6 k-points, spin-polarised, cell with vacuum): 6.8 to 14 min each on 32 vCPUs (AMD EPYC).", "HSE06 single point, with its SCF unconverged (80 atoms, 6 k-points, spin-polarised, cell with vacuum): 16 min on 16 vCPUs (AMD EPYC).", "HSE06 single point, unfinished, 2 runs (80 atoms, spin-polarised, cell with vacuum): 5.0 h (9 k-points) and 10 h (6 k-points) on 16 vCPUs (AMD EPYC).", "Together these used 470 vCPU-hours.", "These runs were for 4 cuts of its faces together."]}}